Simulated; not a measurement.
{"formula": "Ba4Bi3CuO12", "space_group": "Im-3m", "property": "magnetic moments under pressure", "method": {"name": "r²SCAN, from cells of slightly less and more volume with the shape and atoms relaxed, at 0 K", "program": "dft", "known_error": "In our tests of r²SCAN on three strongly magnetic metals, the net moment's fall with pressure was within 12% of the measured one in two of them, but three times too small in YFe₂, and in 29 crystals whose d ln m/d ln V was 1 or more, another meta-GGA found no magnetic order in half, and typically differed by a factor of two in the rest."}, "notes": ["The values leave out spin–orbit coupling.", "The remaining notes are on the crystal's structure and ground state.", "r²SCAN binds monovalent Cu in oxides too weakly against divalent Cu and the metal, by about 0.1 eV for each Cu atom in our test against measurement. So it makes Cu₂O unstable against CuO and Cu, though the real one is stable.", "Without a U, r²SCAN can turn an insulating oxide or halide with moments into a metal.", "r²SCAN can give a metal moments that are too large, or that the real one lacks, and can choose the wrong order."], "structure": {"cell": {"a": 8.485}, "sites": [["Ba", "8c", 0.25, 0.25, 0.25], ["Bi", "6b", 0, 0.5, 0.5], ["Cu", "2a", 0, 0, 0], ["O", "12d", 0.25, 0, 0.5], ["O", "12e", 0.2517, 0, 0]], "relaxed_in": "r²SCAN", "starting_structure": "a calculated one from the Alexandria database"}, "values": {"log_moment_slope_with_log_volume": null, "hydrostatic_bulk_modulus_GPa": 121}, "ground_state": {"method": "r²SCAN", "program": "dft", "energy_above_hull_meV_per_atom": 18, "magnetic_order": "ferromagnetic"}, "notes_on_the_results": {"notes": ["With 2% less and more volume (steps of 0.02 in ln V), and the shape and atoms relaxed, in the same magnetic order, the pressure changes by +2.54 and −2.29 GPa, which is a bulk modulus of 121 GPa.", "The moments are too weak for a slope, at 0.032 μB per atom. From the squeezed cell to the stretched one, the integral of the spin density's size is 0.032, 0.032 and 0.031 μB per atom."]}, "run_times": {"this_property": ["r²SCAN relaxation in a fixed cell, 3 runs (20 atoms, 7×7×7 k-mesh, spin-polarised, 3 steps): 17 to 23 s each on 16 vCPUs (AMD EPYC), summing to 62 s."]}}